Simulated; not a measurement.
{"property": "adsorption energy", "adsorbate": "AcOH", "adsorbate_name": "acetic acid", "adsorbate_formula": "C2H4O2", "surface": "bare β-Mo₂N(001)", "series": ["Adsorption of the carboxylic acids, RCOOH, on bare β-Mo₂N(001), changing the group R", "Adsorption of AcOH on the bare (100) faces of cubic nitrides and carbides, changing the compound"], "definition": "The energy of the slab with one adsorbate, less those of the relaxed clean slab and the free adsorbate, so that a negative one means binding. It has no zero-point, thermal or spin–orbit term.", "method": "Plane-wave PAW DFT, with a dipole correction and Gaussian smearing of 0.2 eV, extrapolated to none. r²SCAN+rVV10 relaxed the slabs at a cutoff of 570 eV with a shifted 2×2 mesh, and their energies are single points with a Γ-centred 3×3 mesh. rev-vdW-DF2 and vdW-DF2 each relaxed the lowest structure and its references again, with no search of its own (so a looser form may be lower in it) and with the slab scaled to its own lattice, at 510 eV (570 for vdW-DF2). The free adsorbate is in a box, at Γ with 0.01 eV of smearing. The DFT code's cutoffs are the middle of a smooth edge, and its single points have its search for lower electronic states. The slab's runs have no spin, though r²SCAN+rVV10 would lower the clean one's free energy at this smearing by 0.04 eV by making it magnetic, which is probably an artefact.", "slab": "The slab was cut from the bulk crystal, with 4 atomic layers. The lowest 2 are held at the bulk's places. The best arrangements from annealing with the learned potential PET-MAD-S were at most 0.01 eV lower in DFT. Its cell has 64 Mo and 32 N, and one adsorbate on one side, which is 0.69 per nm².", "search": "The learned potential PET-MAD with D3 and another learned potential proposed poses from 240 starts and 48 further moves. DFT took a few steps in 10 trials, and went on to relax 4. The search was for the whole molecule, and didn't look for its reactions, whose products may lie much lower. Starts were put in contact, so a barrier may lie between the gas and a structure here.", "known_errors": "Against 5 measured energies of small molecules on RuO₂, IrO₂ and TiN, r²SCAN+rVV10 failed our check. It missed them by 0.47 eV on average (41% of their mean), mostly binding too strongly. The other methods' errors in the energies were 31% in rev-vdW-DF2, 17% in vdW-DF2 and 36% in RPBE. Against the RPA on its own structures, on Cu, Ru, Mo and TiN, r²SCAN+rVV10 bound molecules more strongly by 0.42 eV on average (44%, in 38 cases), and atoms and radicals by 0.45 eV (12%, in 17). rev-vdW-DF2 did so by 21% and 13%. In 70 random cases, two searches that were at least as thorough as this one differed by over 0.05 eV in five (by up to 1.2 eV, or about 50%), and in a sixth only one of them found a minimum with the molecule whole. So a lower structure is missed in a few per cent or more. In 25 cases, 1.3 to 2 times the area moved the energy by 0.02 eV on average (1%), and 0.19 at most. On ten metallic faces two more held layers moved CO's and O's energies by 0.06 eV on average (2%), and by 0.13 at most.", "notes": ["The energies here count from a higher, metastable form."], "adsorption_energy_eV": {"r²SCAN+rVV10": -1.94, "rev-vdW-DF2": -1.71, "vdW-DF2": -1.25}, "agreement": "The 3 functionals agree on the sign. They span 0.69 eV, or 36% of r²SCAN+rVV10's value.", "log10_of_the_desorption_rate_per_s": {"about": "Only an estimate, which takes the binding energy for the barrier. Its prefactor of 1e16 per second is assumed, and could be off by two or three powers of ten. Each 0.1 eV of error in the energy is about another, and r²SCAN+rVV10 mostly binds too strongly, so the true rate is probably higher, and may lie outside the range. A reaction may come first.", "150 °C": {"r²SCAN+rVV10": -7, "range_over_the_functionals": [-7, 1]}, "300 °C": {"r²SCAN+rVV10": -1, "range_over_the_functionals": [-1, 5]}}, "in_r²SCAN+rVV10": {"geometry": {"about": "A bond here is a distance within 0.4 Å of the sum of two covalent radii, or 0.3 Å with H.", "binding": "1 of its C is bonded to 1 Mo of the surface; 1 of its O is bonded to 2 Mo of the surface; 1 of its O is bonded to 1 Mo of the surface.", "bonds_to_the_surface": {"adsorbate C (which had bonds to 1 C and 2 O) to surface Mo (which had 3 N among its neighbours)": {"ang": [2.27], "bond_index_ICOBI": [0.55]}, "adsorbate O (which had bonds to 1 C) to surface Mo (which had 2 N among its neighbours)": {"ang": [2.18], "bond_index_ICOBI": [0.36]}, "adsorbate O (which had bonds to 1 C) to surface Mo (which had 3 N among its neighbours)": {"ang": [2.18], "bond_index_ICOBI": [0.38]}, "adsorbate O (which had bonds to 1 C and 1 H) to surface Mo (which had 2 N among its neighbours)": {"ang": [2.21], "bond_index_ICOBI": [0.3]}}, "height_of_its_lowest_O_over_the_outermost_Mo_and_N_ang": 1.4, "its_most_changed_bonds_free_and_adsorbed_ang": {"C–O": [[1.203, 1.406], [1.356, 1.482]], "C–C": [[1.496, 1.513]], "C–H": [[1.091, 1.099], [1.085, 1.091], [1.09, 1.091]]}, "largest_move_in_the_slab_but_for_H_ang": {"N": 0.15}, "shortest_distance_to_its_periodic_images_ang": 8.45}, "parts_of_the_energy_eV": {"straining_the_slab": 0.32, "straining_the_adsorbate": 3.59, "joining_the_two_in_those_shapes": -5.85}, "rVV10's_term_within_the_whole_eV": -0.43, "bader_charges_e": {"net_on_the_adsorbate's_atoms": -1.01, "at_its_closest_bonds_before_and_after": {"adsorbate C (which had bonds to 1 C and 2 O)": [1.64, 0.65], "adsorbate O (which had bonds to 1 C)": [-1.23, -1.17], "surface Mo (which had 3 N among its neighbours)": [0.94, 1.08], "adsorbate O (which had bonds to 1 C and 1 H)": [-1.15, -1.12]}}, "dipole_of_the_free_adsorbate_debye": 1.77, "work_function_clean_and_covered_eV": [3.79, 3.65], "d_band_centre_of_the_clean_site_from_the_fermi_level_eV": {"Mo": -0.35}, "other_relaxed_structures": [{"binding": "1 of its C is bonded to 1 Mo of the surface; 1 of its O is bonded to 2 Mo of the surface; 1 of its O is bonded to 1 Mo of the surface.", "closest_bonds": ["adsorbate C (which had bonds to 1 C and 2 O) to surface Mo (which had 3 N among its neighbours), 2.27 Å", "adsorbate O (which had bonds to 1 C) to surface Mo (which had 2 N among its neighbours), 2.18 Å"], "energy_from_the_same_zero_eV": -1.88}, {"binding": "1 of its O is bonded to 1 Mo of the surface. It donates 1 hydrogen bond.", "closest_bonds": ["adsorbate O (which had bonds to 1 C) to surface Mo (which had 3 N among its neighbours), 2.16 Å"], "energy_from_the_same_zero_eV": -1.35}], "structure": {"about": "In Å, from the slab's nearest atom, with z along the outward normal.", "cell_ang": [[12.014, 0.0, 0.0], [0.0, 12.014, 0.0], [0.0, 0.0, 27.0]], "adsorbate": ["C 0.29 2.05 3.19", "C 1.05 1.95 1.88", "O 1.35 0.60 1.61", "O 2.35 2.64 2.07", "H 0.87 1.58 4.00", "H -0.66 1.52 3.10", "H 0.10 3.09 3.44", "H 2.94 2.04 2.56"], "nearest_atoms_of_the_slab": ["Mo 0.00 0.00 0.00", "Mo 2.83 0.05 0.10", "Mo 2.91 2.97 -0.04", "Mo -0.02 2.88 0.12", "N 1.43 -1.64 0.25", "N 4.46 1.48 0.35", "N 1.42 4.53 0.26", "N -1.62 1.46 0.36", "Mo 1.43 1.48 -1.73", "N 2.93 -0.04 -1.92"]}}, "as_the_other_functionals_relaxed_it": {"rev-vdW-DF2": {"lattice_longer_by_percent": 0.3, "bond_from_its_C_to_Mo_ang": 2.28}, "vdW-DF2": {"lattice_longer_by_percent": 2.9, "bond_from_its_C_to_Mo_ang": 2.33}}, "orbital_levels_from_the_vacuum_eV": {"about": "An empty level within 1.2 eV of the vacuum is left out.", "r²SCAN+rVV10": {"free_adsorbate": {"highest_filled": -6.82}}}, "runs_below": "They are those on the slab with its adsorbate, and any that ran out of memory. The references' had like inputs, and are left out with their warnings. The first steps were stopped after six on purpose, which the DFT code can call a failure.", "run_times": ["relaxations with a learned potential, and not DFT (104 atoms): 20 s on one shared H100.", "search for poses with the learned potential PET-MAD-S 1.6.0 and D3 (104 atoms): 1,424 s on 16 vCPUs (AMD EPYC).", "r²SCAN+rVV10 first steps from several poses in the DFT code, 3 runs (104 atoms): 852 to 1,103 s each on 8 vCPUs (AMD EPYC, Intel Xeon).", "r²SCAN+rVV10 relaxation, 4 runs (104 atoms): 348 to 846 s each on 8 vCPUs (AMD EPYC, Intel Xeon).", "r²SCAN+rVV10 single point, 3 runs (104 atoms): 320 to 959 s each on 16 vCPUs (AMD EPYC, Intel Xeon).", "rev-vdW-DF2 relaxation (104 atoms): 1,073 s on 8 vCPUs (Intel Xeon).", "rev-vdW-DF2 single point (104 atoms): 98 s on 16 vCPUs (AMD EPYC).", "vdW-DF2 relaxation (104 atoms): 419 s on 8 vCPUs (AMD EPYC).", "vdW-DF2 single point (104 atoms): 96 s on 16 vCPUs (AMD EPYC)."]}